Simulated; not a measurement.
{"material": "amorphous Si₅₈B₄₂ oxynitride with 47% N", "nominal_atomic_percent": {"B": 17.15, "N": 27.81, "O": 31.36, "Si": 23.68}, "how_its_cells_were_made": "The learned potential PET-MAD-S 1.6 cooled 6 melts of about 100 atoms (starting temperature 4000 to 4300 K) at 110 to 120 K/ps, with its pressure corrected to DFT's, to 45% of their starting temperature, and then to 300 K in a few ps. VASP, in r²SCAN+rVV10 without spin, then relaxed each glass's atoms and volume at 0 K. Springs kept the hot anions from pairing. So fast a quench leaves more disorder than a real glass has, and the composition may really crystallise or unmix.", "caution": "Some of these results are doubtful; see the notes after them.", "cell": "Number 3 of 6. One cell's values scatter about the glass's.", "atoms_in_the_cell": {"B": 17, "N": 29, "O": 32, "Si": 25}, "structure": {"method": "A learned potential's quench, last relaxed in r²SCAN+rVV10 by our DFT code.", "cubic_cell_side_angstrom": 11.115, "positions_angstrom": {"B": [[10.42, 2.05, 5.59], [2.99, 2.13, 2.35], [5.17, 6.6, 2.53], [3.12, 7.31, 7.35], [10.79, 3.79, 4.12], [1.53, 8.45, 0.94], [1.54, 0.48, 7.73], [9.1, 4.74, 7.87], [0.58, 5.56, 5.02], [2.13, 2.03, 9.45], [0.12, 1.5, 3.46], [11.11, 4.13, 6.8], [5.94, 10.84, 10.85], [5.09, 6.71, 8.95], [7.35, 0.05, 3.05], [9.02, 9.63, 3.49], [4.9, 8.94, 7.7]], "N": [[9.11, 6.19, 8.01], [10.65, 8.17, 6.64], [4.33, 7.8, 8.12], [6.41, 9.66, 0.33], [7.42, 8.55, 9.0], [0.81, 10.54, 7.1], [3.45, 2.24, 8.9], [7.76, 8.14, 6.61], [2.39, 1.07, 6.68], [0.22, 1.22, 4.86], [2.67, 3.33, 1.86], [1.24, 9.81, 4.69], [2.5, 7.99, 11.06], [6.06, 0.66, 2.75], [9.18, 9.95, 4.95], [2.15, 5.49, 11.09], [6.28, 6.07, 8.39], [5.67, 9.95, 7.26], [0.29, 7.72, 0.67], [3.28, 0.99, 2.91], [7.64, 9.79, 2.94], [6.78, 4.99, 1.59], [6.29, 7.49, 2.22], [0.64, 6.82, 8.94], [10.18, 9.22, 2.72], [5.55, 0.76, 10.19], [10.66, 3.45, 5.51], [9.06, 6.74, 1.95], [10.84, 5.27, 3.87]], "O": [[1.92, 5.29, 5.03], [1.33, 1.03, 8.96], [3.12, 5.96, 7.28], [1.65, 2.8, 10.48], [4.59, 6.37, 10.16], [7.92, 4.08, 7.68], [9.01, 8.91, 0.25], [5.03, 1.44, 6.79], [8.37, 10.69, 7.46], [7.39, 4.28, 10.23], [0.02, 5.71, 6.34], [2.31, 8.18, 6.72], [5.33, 5.73, 3.62], [7.35, 7.03, 10.97], [4.08, 6.5, 1.72], [1.67, 9.34, 1.96], [8.28, 1.11, 3.21], [5.72, 3.2, 8.61], [1.35, 3.89, 7.19], [10.25, 4.04, 7.89], [5.11, 3.28, 11.08], [10.85, 2.81, 3.13], [7.34, 2.52, 1.18], [9.27, 7.34, 4.54], [4.57, 10.76, 4.86], [9.31, 1.52, 6.14], [7.0, 0.39, 5.49], [4.77, 9.63, 2.56], [6.41, 3.21, 3.62], [0.4, 0.46, 2.62], [8.06, 5.17, 3.93], [3.7, 3.58, 6.35]], "Si": [[4.55, 0.01, 3.23], [7.35, 9.47, 7.61], [10.74, 6.79, 7.68], [6.61, 4.78, 3.3], [0.96, 9.06, 6.31], [3.62, 2.15, 7.15], [8.55, 0.13, 5.92], [1.15, 6.9, 10.48], [9.93, 8.14, 1.37], [6.62, 3.77, 0.44], [7.58, 8.62, 10.66], [4.96, 2.28, 9.74], [9.36, 6.09, 3.54], [7.45, 6.53, 1.38], [1.32, 0.2, 5.6], [3.46, 6.63, 0.24], [2.53, 4.69, 6.45], [5.52, 0.13, 6.05], [0.62, 9.98, 3.05], [7.01, 2.05, 2.68], [6.75, 4.41, 8.73], [7.66, 7.08, 7.99], [6.25, 9.17, 2.07], [2.17, 3.88, 0.43], [9.22, 8.4, 5.72]]}}, "density": {"method": "The volume that VASP's r²SCAN+rVV10 gave after the learned potential's quench.", "known_error": "It was 4% from the measured density (root mean square) in 45 oxide glasses and dense films.", "g_per_cm3": 2.18}, "thermal_conductivity": {"method": "Calculated by the harmonic theory of Allen and Feldman, in r²SCAN+rVV10 without spin, by our plane-wave PAW DFT code. That relaxed the cell's atoms again at its volume, to 0.003 eV/Å, and found its force constants by perturbation theory, at 500 eV and Γ. They were interpolated to 4×4×4 wavevectors, with the long-ranged forces of the Born charges. A mode's diffusivity sums its couplings to the others by the heat flux, and we gave that sum's delta function a Gaussian's standard deviation of 1.8 meV, which is four spacings of the lower half of the modes. The modes have Bose–Einstein statistics, and the structure is frozen at every temperature. Anharmonicity, the long free paths of sound waves, any electrons' heat and a film's interfaces are left out.", "known_error": "It usually reads low, and it failed its check on films. For about 55 bulk oxide glasses at room temperature, it gave a median 0.8 of the measured value, and 0.65 to 1.1 for eight in ten. About a quarter of those were measured as diffusivities, which we multiplied by our own heat capacities. For 19 oxide and nitride films the median was 0.8 too, but that range was 0.5 to 1.6, and it predicted the changes between one laboratory's films no better than assuming none. In–Zn and In–Ga–Zn oxides read 0.45 to 0.75, and no oxide of Hf or Zr could be checked. Other temperatures are nearly unchecked, and the cold values can be much lower still, as Si₃N₄'s was at 100 K.", "at_300_k_w_per_m_k": 0.859, "along_x_y_and_z_at_300_k_w_per_m_k": [0.756, 1.1, 0.723], "by_temperature_w_per_m_k": {"100 K": 0.378, "150 K": 0.553, "200 K": 0.684, "250 K": 0.783, "300 K": 0.859, "400 K": 0.966, "500 K": 1.04, "600 K": 1.08}}, "dielectric_response": {"method": "Perturbation theory in r²SCAN+rVV10 by our DFT code, on a shifted 2×2×2 mesh, with the ions' part from the harmonic modes at Γ. One soft mode can dominate that part in a cell.", "known_error": "These weren't themselves checked against measurements. In 356 oxide cells both constants were a median 2% above those of a method in VASP, whose static constant erred by about 25% against measured oxides. That one was 1.6 to 1.8 times too high for five of nine films with much La or Zr, and only 0.4 to 0.6 of the four highest measured constants, those of Nb₂O₅, SrTa₂O₆, LaLuO₃ and a bismuth borate.", "electronic_dielectric_constant": 2.69, "static_dielectric_constant": 4.64, "mean_born_charges_e": {"B": 2.04, "N": -2.06, "O": -1.7, "Si": 3.17}}, "notes_on_the_results": {"caution": ["In this cell, as last relaxed in r²SCAN+rVV10 by our DFT code, boron has only two neighbours within 2 Å at 3 of 17 sites. The learned potential's fast quench often leaves such atoms, which a real glass needn't have. In r²SCAN+rVV10, cells with them typically have a harmonic mode at 1,800 to 2,100 cm⁻¹, which cells without them lack."]}, "run_times": ["r²SCAN+rVV10 relaxation, perturbation theory with a field and Allen–Feldman sums in our DFT code (103 atoms): 398 s on 16 vCPUs (AMD EPYC)."]}